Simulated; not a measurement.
{"formula": "C10H8N2S2", "space_group": "C222_1", "property": "effective masses", "method": {"name": "r²SCAN+rVV10 without spin–orbit coupling or phonons, as the bare bands' conductivity masses, averaged over each edge's carriers at 300 K", "program": "The DFT code and BoltzTraP2 26.3.1"}, "notes": ["A carrier's mass is the harmonic mean over directions.", "The distance to the next band is the least at one k-point, among the states within 0.1 eV of the edge.", "Coordinates of k are in the reciprocal axes of the conventional cell.", "The remaining notes are on the crystal's structure and ground state.", "In a crystal of molecules, the gap in r²SCAN+rVV10 was typically 35 to 45% narrower than by G₀W₀ in our tests."], "caution": "Some of these results are doubtful; see the notes after them.", "structure": {"cell": {"a": 6.485, "b": 8.425, "c": 17.229}, "sites": [["C", "8c", 0.004, 0.0121, 0.1277], ["C", "8c", 0.0307, 0.1279, 0.4282], ["C", "8c", 0.1205, 0.3999, 0.9189], ["C", "8c", 0.1378, 0.4825, 0.1372], ["C", "8c", 0.1653, 0.0616, 0.6614], ["H", "8c", 0.031, 0.3621, 0.5611], ["H", "8c", 0.0012, 0.4279, 0.1619], ["H", "8c", 0.0989, 0.1863, 0.0438], ["H", "8c", 0.1596, 0.0197, 0.856], ["N", "8c", 0.2184, 0.1734, 0.4512], ["S", "8c", 0.1501, 0.2124, 0.7331]], "relaxed_in": "r²SCAN+rVV10", "starting_structure": "a measured one from the Crystallography Open Database"}, "values": {"electron_mass_mₑ": 4.2, "electron_masses_by_direction_mₑ": {"along a": 1.8, "along c": 11, "along b": 15}, "electron_density_of_states_mass_mₑ": 10, "effective_density_of_conduction_states_at_300_K_per_cm3": 8.1e+20, "conduction_bottom_at": "zone-boundary point k = (0.5, 0.5, 0)", "distance_to_the_next_conduction_band_eV": 0.0, "hole_mass_mₑ": 9.3, "hole_masses_by_direction_mₑ": {"along a": 6.8, "along b": 7.1, "along c": 28}, "hole_density_of_states_mass_mₑ": 11, "effective_density_of_valence_states_at_300_K_per_cm3": 9.7e+20, "valence_top_at": "zone-boundary point k = (0, 1, 0.5)", "distance_to_the_next_valence_band_eV": 0.0}, "ground_state": {"method": "r²SCAN+rVV10", "program": "dft", "energy_above_hull_meV_per_atom": 246, "magnetic_order": "none"}, "notes_on_the_results": {"notes": ["Two bands meet at the valence top, to within 5 meV.", "HSE06 puts the conduction bottom near k = (0.39, 0, 0), so the electrons' masses may differ from these.", "HSE06 puts the valence top at zone-boundary point k = (0, 1, 0), so the holes' masses may differ from these."], "on_the_method": {"known_error": "We have no test on crystals of molecules or on bands as narrow as its electrons' and holes', whose masses depend strongly on the functional, and whose real carriers often hop as small polarons."}}, "run_times": {"this_property": ["r²SCAN+rVV10 single point with band energies, 7 runs (44 atoms, 24 k-points): from 8 s (bands at 1 k-point) to 93 s (bands at 320 k-points) on 16 vCPUs (AMD EPYC), summing to 5.5 min.", "BoltzTraP2, band interpolation and Boltzmann transport (44 atoms, 14 bands, 436 irreducible k-points): 10 s on 4 vCPUs (Intel Xeon).", "Together these used 88 vCPU-minutes."]}}